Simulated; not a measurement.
{"formula": "CuIrS2", "space_group": "R-3m", "property": "relaxed structure and formation energy", "method": {"name": "r²SCAN", "program": "dft", "known_error": "On compounds other than oxides and halides in our tests, it missed measured formation enthalpies by 0.06 eV per atom and volumes by 1.6% on average. Its competing phases and elements may have used any of our builds. Put on one zero, their energies agreed within 0.13 meV per atom in nine of ten, but about one magnetic run in fifty ended in another state."}, "notes": ["A learned potential took the relaxation's first steps, and DFT finished it. No distortion of lower symmetry was looked for, except any that an order of spins or orbitals brings, so the crystal may be unstable against one.", "The values with spin–orbit coupling rest on a further run, with no atom moved. All the others leave it out.", "The hull is built from a list of measured and predicted phases of these elements, in the same method. Most of those were relaxed by a learned potential and then loosely by DFT, which in a few left the potential's cell as it was.", "In our tests the cohesive energies of 22 transition metals missed by 0.4 eV per atom on average, and a compound carries its elements' errors in proportion.", "The formation energy is relative to fcc Cu, fcc Ir and orthorhombic S₈.", "Our list of phases has no other structure of this formula, so none was compared.", "r²SCAN puts Cu's and Ag's filled d levels too high, so such a compound's gap is typically 0.6 to 1.1 eV too narrow, and can close."], "values": {"formation_energy_eV_per_atom": -0.382, "energy_above_hull_meV_per_atom": 51, "cohesive_energy_eV_per_atom": 4.61, "band_gap_eV": 1.2, "gap_is_direct": false, "least_direct_gap_eV": 1.44, "density_g_per_cm3": 7.22, "volume_Å3_per_atom": 18.39, "magnetic_order": "none", "formation_energy_with_spin_orbit_eV_per_atom": -0.382, "band_gap_with_spin_orbit_eV": 1.21, "least_direct_gap_with_spin_orbit_eV": 1.44, "dimensions_of_bonding": 3, "is_polar": false, "nearest_neighbours_Å": {"Cu–S": 2.14, "Ir–S": 2.38}, "neighbours": {"Cu": "2 S at 2.14 Å (180° apart)", "Ir": "6 S at 2.38 Å [IrS₆ octahedron, angles 82 to 98°]", "S": "1 Cu at 2.14 Å and 3 Ir at 2.38 Å"}, "shortest_distances_of_other_pairs_Å": {"Cu–Cu": 3.59, "Ir–Ir": 3.59, "Cu–Ir": 3.9}, "lowest_mixture_of_other_formulas": [{"formula": "CuIr2S4", "space_group": "Fd-3m", "share_of_atoms": 0.875, "formation_energy_eV_per_atom": -0.495, "structure_is_from": "the Materials Project"}, {"formula": "Cu", "share_of_atoms": 0.125}], "energy_above_that_mixture_meV_per_atom": 51}, "structure": {"cell": {"a": 3.587, "c": 19.809}, "sites": [["Cu", "3a", 0, 0, 0], ["Ir", "3b", 0, 0, 0.5], ["S", "6c", 0, 0, 0.1079]], "relaxed_in": "r²SCAN", "before_relaxation": {"source": "a calculated one from the Alexandria database", "space_group": "R-3m", "cell": {"a": 3.623, "c": 19.855}, "sites": [["Cu", "3a", 0, 0, 0], ["Ir", "3b", 0, 0, 0.5], ["S", "6c", 0, 0, 0.1087]]}}, "notes_on_the_results": {"notes": ["Through its 6 S, Ir shares edges with 6 Ir. That count leaves out Cu.", "No moments survive from a start with parallel spins.", "The band gap is indirect, from a point near k = (0, 0.17, 1.31) to a point near k = (0, 0.29, 0.88). At their nearest, the two edges' k-points lie 0.29 Å⁻¹ apart. The least direct gap lies at a point near k = (0, 0.26, 0.98). Here k is in the reciprocal axes of the conventional cell."]}, "run_times": {"relaxation_and_ground_state": ["The learned potential PET-MAD, first guess at the structure, which DFT may not use (4 atoms): 11 s on 4 vCPUs (AMD EPYC).", "r²SCAN single point, 3 runs (4 atoms): from 4 s (100 k-points) to 7 s (578 k-points) on 4 vCPUs (AMD EPYC), summing to 18 s.", "r²SCAN relaxation (4 atoms, 196 k-points, 5 steps): 7 s on 4 vCPUs (AMD EPYC).", "r²SCAN single point with band energies, 3 runs (4 atoms, 196 k-points): from 5 s (bands at 23 k-points) to 7 s (bands at 100 k-points) on 4 vCPUs (AMD EPYC), summing to 18 s.", "r²SCAN+SOC single point with band energies (4 atoms, 100 k-points, bands at 12 k-points): 9 s on 4 vCPUs (AMD EPYC).", "Together these used 4.2 vCPU-minutes."]}}